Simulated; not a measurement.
{"formula": "Ir(HF2)F4", "space_group": "C2/m", "property": "magnetic ground state among collinear orders", "method": {"name": "r²SCAN+rVV10", "program": "dft", "known_error": "On insulators without a U in our tests, it told rightly whether a magnet has a net moment or is an antiferromagnet in 124 of 135, missed measured ordered moments by 0.4 μB on average, and gave an order to 9 of 22 that really have none. Its competing phases and elements may have used any of our builds. Put on one zero, their energies agreed within 0.13 meV per atom in nine of ten, but about one magnetic run in fifty ended in another state."}, "notes": ["The moments are spins alone, and a site's is that within a sphere whose radius is about 0.4 of its atom's shortest bond. That holds only a third to three quarters of a 4d or 5d ion's spin.", "A label such as F2 counts that element's sites, in the structure's order.", "The values with spin–orbit coupling rest on a further run, with no atom moved and the spins started along c. All the others leave it out.", "Without a U, the gap in r²SCAN+rVV10 of a compound with moments on an open d shell can be several times too narrow.", "The magnetic orders were compared without spin–orbit coupling, which is strong on Ir, and can change which is lowest."], "caution": "Some of these results are doubtful; see the notes after them.", "structure": {"cell": {"a": 4.995, "b": 8.357, "c": 5.288, "beta": 118.26}, "sites": [["Ir", "2a", 0, 0, 0], ["H", "2c", 0, 0, 0.5], ["F", "4i", 0.1752, 0, 0.7385], ["F", "8j", 0.235, 0.34, 0.7735]], "relaxed_in": "r²SCAN+rVV10", "starting_structure": "a calculated one from the Alexandria database"}, "values": {"magnetic_order": "antiferromagnetic", "kind_of_order_is_decided_in_this_method": true, "net_moment_μB_per_formula_unit": 0.0, "site_moments_μB": {"Ir": [0.86, -0.86], "F2": [0.15, -0.15]}, "with_spin_orbit": {"sizes_of_spin_moments_μB": {"Ir": 0.77, "F": {"from": 0.01, "to": 0.14}}}, "without_it_on_the_same_k_points": {"sizes_of_spin_moments_μB": {"Ir": 0.86, "F": {"from": 0.01, "to": 0.15}}}, "list_of_orders": [{"order": "the ground state's order (spins opposed in all of the Ir–Ir pairs at 4.87 Å and all at 5.29 Å)", "energy_meV_per_magnetic_atom": -4.4}, {"order": "spins opposed in none of the Ir–Ir pairs at 4.87 Å and all at 5.29 Å", "energy_meV_per_magnetic_atom": -3.6}, {"order": "spins opposed in half of the Ir–Ir pairs at 4.87 Å and half at 5.29 Å", "energy_meV_per_magnetic_atom": -3.4}, {"order": "spins opposed in all of the Ir–Ir pairs at 4.87 Å and none at 5.29 Å", "energy_meV_per_magnetic_atom": -0.7}, {"order": "parallel spins", "energy_meV_per_magnetic_atom": 0}]}, "ground_state": {"method": "r²SCAN+rVV10", "program": "dft", "energy_above_hull_meV_per_atom": 29}, "notes_on_the_results": {"notes": ["By their coarse meshes of k-points, the list's energies can be several meV off.", "Spins are opposed in all of the Ir–Ir pairs at 4.87 Å and in none at 5.00 Å.", "This is the lowest state found from 11 collinear starts. The list's distances and energies, per Ir, are from rougher runs with fewer k-points, on the structure relaxed from parallel spins. With the two compared states relaxed and with the full k-points, this state lies 4.5 meV per Ir below parallel spins. The list leaves out the state without moments, which lies at +425.", "By the formula's charges, its Ir has four 5d electrons, and in an octahedron spin–orbit coupling usually leaves such an ion with no moment (J = 0). So the real crystal may well have no moments on Ir, and no order of them. In our tests K₂OsBr₆ and Ba₂YIrO₆ kept their moments even with the coupling, though both are really non-magnetic (Warzanowski et al., doi:10.1103/PhysRevB.108.125120, 2023; and Hammerath et al., arXiv:1707.06027, 2017)."]}}